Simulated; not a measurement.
{"material": "amorphous In₃₀Al₂₈Sn₂₄Zn₁₈ oxide", "family": "amorphous oxide semiconductors", "design": {"base": "In", "second": "Zn", "second_percent": 18, "third": "Al", "third_percent": 28, "fourth": "Sn", "fourth_percent": 24}, "nominal_atomic_percent": {"Al": 11.07, "In": 11.86, "O": 60.47, "Sn": 9.49, "Zn": 7.11}, "method": "One cell of this glass, which learned potentials quenched from the melt and DFT then relaxed. One cell's values scatter about the glass's. Springs kept the hot anions from pairing. So fast a quench leaves more disorder than a real glass has, and the composition may really crystallise or unmix. VASP then calculated the cells in r²SCAN+rVV10 at one k-point, without spin. A cell counts as relaxed if no force is over 0.15 eV/Å. A learned potential proposes how the ions follow a strain or a field, and directions in which it slides are pinned. That can leave one cell's modulus a fifth too high. The moduli are Voigt's averages, an upper bound. Neighbours are counted within 1.32 times the cation's usual distance to its three nearest anions, and their means are over the cations. The mean bond length averages each kind of bond's median. The formation energy is from the elements' crystals and molecules, whose runs had their own cutoff and k-meshes, with no correction. The electrons' responses are plain r²SCAN's. ε∞ is from our DFT code, by perturbation theory on a 3×3×3 mesh, with the cells as VASP had relaxed them. The ions' part of κ is VASP's, with Born charges from a finite field at one k-point. The spectrum is VASP's, of independent electrons on a 3×3×3 mesh, with the empty bands raised by HSE06's shift. Tauc's line is fitted where α is 30,000 to 200,000 per cm, and no gap is given where it ends well below the cells' lowest transitions. The index is at 633 nm, from our DFT code's ε∞, with that spectrum's dispersion.", "check_against_measurements": {"summary": "Against measurements on dense films and bulk glasses of oxides and oxynitrides, this method's mean error, and its root-mean-square error in a change, were: density 1% low and 5% (45 cases); Young's modulus 18% low and 21% (29 cases); index 1% high and 3% (34 cases); dielectric constant κ 3% low and 37% (76 cases); Tauc gap 13% low and 23% (31 cases, and 1 with no value). Over amorphous materials of all sorts, they were 1% high and 2% for 50 bond lengths, and 1% high and 13% for 53 coordination numbers. No formation energy or thermal conductivity was compared. Those cases had ε∞ from VASP's finite field at one k-point, so the index and κ with our DFT code's ε∞ haven't been compared with measurements.", "properties": {"density": {"bar": "met", "least_change_taken_as_resolved": "12%"}, "Young's modulus": {"bar": "missed, with an error in a change of 21% (23% among films), against a bar of 11% and 64% for predicting no change", "least_change_taken_as_resolved": "26%"}, "refractive index": {"bar": "missed, with an error in a change of 4.1% among films, against a bar of 3.5% and 19% for predicting no change", "least_change_taken_as_resolved": "7%"}, "dielectric constant κ": {"bar": "missed, with an error in a change of 37% (45% among films), against a bar of 15% and 90% for predicting no change", "least_change_taken_as_resolved": "57%"}, "mean bond length": {"bar": "missed, with an error in a change of 2.7% among films, against a bar of 2% and 22% for predicting no change", "least_change_taken_as_resolved": "4%"}, "mean coordination number": {"bar": "missed, with an error in a change of 13% (15% among films), against a bar of 10% and 69% for predicting no change", "least_change_taken_as_resolved": "17%"}}}, "atoms_in_the_cell": {"Al": 11, "In": 11, "O": 58, "Sn": 9, "Zn": 7}, "density_g_per_cm3": 5.782, "youngs_modulus_gpa": 120.887, "mean_coordination": 5.237, "mean_bond_length_angstrom": 2.029, "formation_energy_ev_per_atom": -2.152, "static_dielectric_constant": 13.497, "refractive_index": 2.009, "bulk_modulus_gpa": 112.751, "shear_modulus_gpa": 45.745, "electronic_dielectric_constant": 3.889, "hse06_gap_between_levels_at_gamma_ev": 2.863, "failures": [], "structure_from_the_learned_potential": {"cubic_cell_side_angstrom": 10.494, "positions_angstrom": {"Al": [[9.777, 1.194, 3.313], [1.925, 6.82, 1.909], [5.75, 4.51, 4.823], [3.611, 1.714, 4.125], [3.086, 1.298, 1.369], [0.906, 9.852, 7.899], [3.918, 4.169, 2.727], [6.758, 9.271, 7.993], [0.805, 1.775, 5.817], [7.886, 2.242, 1.045], [8.554, 6.61, 8.704]], "In": [[2.651, 4.401, 10.471], [8.928, 9.902, 5.556], [9.822, 8.143, 2.742], [6.193, 5.017, 0.992], [7.161, 7.443, 4.463], [8.747, 4.363, 5.58], [6.577, 0.475, 3.534], [6.051, 1.514, 6.682], [0.448, 1.867, 0.214], [4.15, 7.348, 6.163], [0.915, 4.001, 3.025]], "O": [[8.826, 9.196, 1.098], [4.368, 4.016, 0.996], [1.03, 8.834, 9.561], [10.219, 5.973, 9.21], [1.498, 3.118, 6.745], [5.027, 7.314, 4.186], [9.54, 2.723, 6.773], [9.449, 1.826, 1.748], [3.417, 7.569, 8.254], [0.937, 8.073, 7.116], [6.244, 9.025, 9.797], [10.235, 5.185, 4.208], [5.983, 9.371, 2.203], [10.15, 5.572, 6.699], [7.911, 7.121, 2.579], [0.19, 6.701, 1.545], [5.116, 1.111, 4.876], [6.868, 2.592, 8.387], [6.68, 3.344, 5.857], [2.452, 5.985, 5.85], [2.5, 2.351, 10.251], [5.239, 10.379, 7.638], [7.966, 3.997, 0.901], [2.37, 1.079, 5.198], [1.292, 7.716, 3.743], [4.04, 0.365, 0.127], [4.944, 5.291, 6.37], [7.796, 0.198, 7.283], [10.362, 10.058, 3.598], [2.078, 4.941, 8.407], [7.212, 5.529, 4.969], [5.581, 4.608, 3.09], [2.91, 8.319, 1.803], [6.961, 9.393, 5.007], [6.439, 1.649, 1.841], [2.425, 6.46, 0.112], [8.452, 8.362, 8.358], [0.68, 3.967, 0.981], [2.57, 5.34, 2.699], [9.826, 3.076, 9.373], [2.431, 0.185, 7.957], [3.937, 3.558, 4.709], [10.245, 0.438, 8.972], [7.901, 5.269, 7.767], [4.357, 2.936, 7.635], [0.223, 0.143, 6.355], [5.379, 7.013, 0.839], [1.5, 0.463, 1.295], [5.92, 7.729, 7.488], [3.318, 9.038, 5.1], [7.837, 6.523, 10.338], [2.931, 2.615, 2.651], [5.293, 5.274, 9.295], [7.808, 1.065, 10.191], [9.33, 7.866, 4.984], [3.733, 0.328, 2.873], [8.355, 1.148, 4.337], [0.287, 2.349, 4.191]], "Sn": [[8.659, 1.656, 8.436], [0.583, 6.766, 5.383], [7.153, 8.084, 1.006], [6.165, 4.337, 7.781], [4.23, 8.854, 3.164], [5.059, 7.272, 9.333], [3.162, 4.2, 6.551], [0.183, 4.18, 7.975], [1.53, 7.001, 8.839]], "Zn": [[1.582, 9.733, 4.411], [3.602, 1.39, 8.897], [3.611, 10.375, 6.487], [9.482, 9.312, 9.835], [2.374, 9.508, 0.322], [9.558, 5.295, 0.687], [5.957, 0.351, 0.342]]}}, "structure_relaxed_by_dft": {"cubic_cell_side_angstrom": 10.485, "positions_angstrom": {"Al": [[9.747, 1.203, 3.319], [1.926, 6.814, 1.904], [5.759, 4.508, 4.822], [3.59, 1.71, 4.122], [3.092, 1.295, 1.359], [0.905, 9.84, 7.885], [3.916, 4.168, 2.736], [6.753, 9.262, 7.994], [0.779, 1.777, 5.828], [7.882, 2.25, 1.053], [8.546, 6.611, 8.707]], "In": [[2.666, 4.393, 10.446], [8.906, 9.895, 5.559], [9.811, 8.134, 2.741], [6.186, 5.016, 0.993], [7.157, 7.426, 4.479], [8.766, 4.301, 5.511], [6.547, 0.483, 3.539], [6.047, 1.515, 6.685], [0.458, 1.858, 0.21], [4.142, 7.339, 6.152], [0.919, 3.988, 3.006]], "O": [[8.815, 9.196, 1.112], [4.371, 4.002, 1.001], [1.029, 8.831, 9.542], [10.214, 5.975, 9.182], [1.496, 3.112, 6.742], [5.025, 7.302, 4.182], [9.545, 2.691, 6.767], [9.446, 1.84, 1.751], [3.411, 7.569, 8.241], [0.934, 8.059, 7.105], [6.248, 9.02, 9.792], [10.222, 5.187, 4.163], [5.977, 9.364, 2.203], [10.134, 5.53, 6.654], [7.9, 7.111, 2.585], [0.192, 6.706, 1.528], [5.084, 1.103, 4.897], [6.867, 2.593, 8.386], [6.688, 3.332, 5.843], [2.445, 5.974, 5.835], [2.512, 2.338, 10.24], [5.229, 10.375, 7.655], [7.961, 4.003, 0.912], [2.334, 1.08, 5.176], [1.294, 7.716, 3.738], [4.044, 0.344, 0.13], [4.943, 5.281, 6.361], [7.782, 0.197, 7.283], [10.324, 10.057, 3.605], [2.082, 4.94, 8.392], [7.226, 5.516, 4.995], [5.582, 4.622, 3.094], [2.919, 8.305, 1.797], [6.941, 9.389, 4.996], [6.432, 1.664, 1.85], [2.437, 6.459, 0.108], [8.45, 8.36, 8.347], [0.693, 3.964, 0.963], [2.571, 5.339, 2.697], [9.822, 3.076, 9.368], [2.427, 0.189, 7.928], [3.929, 3.55, 4.694], [10.242, 0.437, 8.959], [7.91, 5.254, 7.793], [4.356, 2.93, 7.626], [0.217, 0.13, 6.347], [5.372, 7.008, 0.843], [1.507, 0.454, 1.298], [5.917, 7.721, 7.48], [3.317, 9.035, 5.092], [7.838, 6.529, 10.34], [2.921, 2.614, 2.643], [5.279, 5.281, 9.28], [7.81, 1.07, 10.193], [9.317, 7.862, 4.989], [3.749, 0.336, 2.869], [8.323, 1.171, 4.345], [0.253, 2.366, 4.205]], "Sn": [[8.655, 1.655, 8.433], [0.577, 6.762, 5.374], [7.142, 8.082, 1.018], [6.173, 4.341, 7.775], [4.225, 8.845, 3.167], [5.047, 7.28, 9.33], [3.159, 4.193, 6.542], [0.177, 4.183, 7.969], [1.532, 6.996, 8.833]], "Zn": [[1.564, 9.737, 4.423], [3.612, 1.366, 8.885], [3.623, 10.379, 6.467], [9.479, 9.309, 9.843], [2.379, 9.486, 0.317], [9.546, 5.291, 0.683], [5.959, 0.353, 0.348]]}}, "run_times": ["r²SCAN response to a field in our DFT code, 4 runs (96 to 104 atoms): 23 to 27 s each on one H100."]}